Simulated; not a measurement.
{"formula": "NaVO2", "space_group": "C2/m", "property": "band gap and magnetic moments under pressure", "method": {"name": "r²SCAN+U (U = 1 eV on V), from cells of slightly less and more volume with the shape and atoms relaxed, at 0 K", "program": "dft", "known_error": "In our tests of r²SCAN on nine mostly stiff crystals without moments, the gap's dE/d ln V was on average 1.0 eV from the measured one and its dE/dP 7 meV per GPa, though a soft crystal's error per GPa can be many times that, and those tests say nothing of a magnet's slopes."}, "notes": ["The remaining notes are on the crystal's structure and ground state.", "In our tests on oxides, the gap in r²SCAN with a U missed measured ones by 0.5 eV on average, and was about as often too wide as too narrow.", "r²SCAN+U can choose the wrong magnetic order, or give one to a crystal that really has none.", "With a U, an order of the d orbitals can distort a crystal far more than it really does."], "caution": "Some of these results are doubtful; see the notes after them.", "structure": {"cell": {"a": 5.27, "b": 2.971, "c": 5.637, "beta": 108.67}, "sites": [["Na", "2a", 0, 0, 0], ["V", "2d", 0, 0.5, 0.5], ["O", "4i", 0.2288, 0, 0.7028]], "relaxed_in": "r²SCAN+U (U = 1 eV on V)", "starting_structure": "a calculated one from the Materials Project"}, "values": {"gap_slope_with_pressure_meV_per_GPa": -6.1, "gap_slope_with_log_volume_eV": 0.76, "least_direct_gap_slope_with_log_volume_eV": 0.81, "log_moment_slope_with_log_volume": 0.26, "hydrostatic_bulk_modulus_GPa": 125}, "ground_state": {"method": "r²SCAN+U", "program": "dft", "energy_above_hull_meV_per_atom": 0, "band_gap_eV": 1.06, "magnetic_order": "antiferromagnetic", "kind_of_order_is_decided_in_this_method": false}, "notes_on_the_results": {"notes": ["With 2% less and more volume (steps of 0.02 in ln V), and the shape and atoms relaxed, in the same magnetic order, the pressure changes by +2.62 and −2.40 GPa, which is a bulk modulus of 125 GPa. Each 1% of volume changes a by 0.35%, b by 0.26% and c by 0.40%, and the angles too.", "The r²SCAN+U gap changes by −15 meV when squeezed and by +15 meV when stretched, so dE/d ln V is 0.76 eV and dE/dP is −6.1 meV per GPa.", "The least direct gap changes by −16 meV when squeezed and by +16 meV when stretched, so its dE/d ln V is 0.81 eV and its dE/dP is −6.5 meV per GPa.", "The integral of the spin density's size, which is 0.50 μB per atom, changes by −0.53% when squeezed and by +0.50% when stretched, so d ln m/d ln V is 0.26.", "A slope of under 1 eV in the volume is within the method's error, so even its sign is unsure.", "The remaining notes are on the crystal's structure and ground state.", "The crystal's structure is within 0.1 Å of space group R-3m.", "The crystal's relaxation began in space group R-3m with 4 atoms in the primitive cell, and didn't keep that symmetry.", "The magnetic order is undecided, since the states that were compared may fill their orbitals differently."]}, "run_times": {"this_property": ["r²SCAN+U relaxation in a fixed cell, 7 runs (8 atoms, 540 k-points, spin-polarised): from 11 s (1 step) to 22 s (4 steps) on 16 vCPUs (AMD EPYC), summing to 1.7 min.", "r²SCAN+U single point with band energies, 3 runs (8 atoms, 540 k-points, bands at 91 k-points, spin-polarised): 10 to 14 s each on 16 vCPUs (AMD EPYC), summing to 35 s.", "Together these used 37 vCPU-minutes."]}}